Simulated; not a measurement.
{"subject": "Diffusion of W along the coincidence interface of Ru(0001) with β-Si3N4(0001)", "series": ["Solutes and the host's own atoms diffusing along the coincidence interface of Ru(0001) with β-Si3N4(0001), in which the moving element changes", "Diffusion of W along interfaces of Ru (hcp), in which the liner or cap changes"], "method": "Plane-wave PAW r²SCAN, at a cutoff of 510 eV, with no spin–orbit coupling, zero-point energy, tunnelling or entropy. The periodic cell has 318 sites and one defect, 13.5 Å from its images. Its size is fixed, as are the atoms at its second interface, 12.5 Å away. The perfect crystal's cell has 96 sites, and meshes that are about as dense. A learned potential proposed the defect's forms and the hops between them, some of several atoms at once, from 4.5 Å into the Ru, where heights are negative, to 1.0 Å beyond the interface. The guest wasn't tried on the sites of the Si3N4 or inside that, where it may lie lower. An optimiser of ours then relaxed on r²SCAN's forces the forms that might be lowest, and the forms and saddles of the lowest routes, aiming at 0.03 eV/Å, on 2 k-points and with a Gaussian smearing of 0.25 eV. Those runs had no spin. It passed by those of the host's hops that the potential, corrected by the case's DFT results, put about 0.3 eV or more under their route's top. Hops in which atoms pass from site to site in a ring round the cell were left out. Each relaxed hop was traced from end to end, in steps that move no atom by more than about 1 Å, so a short one may have no points but its ends and its top. No frequencies were calculated. Each energy is a single point on 16 k-points, with a search for lower electronic states, extrapolated from a smearing of 0.15 eV. There the program solves a few k-points and interpolates to the rest, and the search's trials take a coarser mesh. The other methods are such single points on r²SCAN's deciding structures, on 16 k-points, scaled to their own volume of Ru: PBEsol (480 eV, lengths × 0.9954) and RPBE (480 eV, lengths × 1.0116). Lengths, charges and moments are r²SCAN's. A route is a chain of hops that carries W on without end, at least partly along the named direction, and its migration barrier is its highest point over that defect's lowest form. A guest and its vacancy or extra atom travel together, within about half the cell's width, so routes on which they part are left out. Each activation energy counts from the lowest state in its own cell, so where the interface binds the mover it can have a higher one than the crystal and still carry more. An activation energy adds the cost of forming that defect from the lowest state of W in the same cell, with the host's atoms taken from or given to the perfect crystal.", "known_errors": "In random cases without a gap, a second search, twice as hard and on another potential, changed the easiest direction's value by 0.03 eV on average (2% of the mean value), and by over 0.1 eV in 4 of 32, and the other direction's by 0.02 eV on average (1% of the mean value), and by over 0.1 eV in 3 of 32. In tests, mostly of metals' grain boundaries, a new search in a cell of about twice the area changed the easiest direction's value by 0.15 eV on average (8% of the mean value), and by over 0.1 eV in 7 of 12, and the other direction's by 0.13 eV on average (6% of the mean value), and by over 0.1 eV in 3 of 11. One ordered boundary or interface at 0 K isn't a real one, which is more disordered and has many routes.", "lab_check": "This sort missed its lab check, of activation energies along wires' interfaces. Differences between liners or caps were off by 0.39 eV, or 128% of their measured size. Real liners and caps are often amorphous, and ours are crystals.", "clean_interface": {"method": "r²SCAN", "surface_cells_of_wire_and_partner": [25, 3], "angle_between_their_shortest_lattice_vectors_deg": 30.0, "wire_strain_percent": 0, "partner_principal_strains_percent": [2.6, 2.6], "wire_thickness_A": 12.5, "partner_thickness_A": 12.0, "wire_atoms_in_a_full_layer": 25, "wire_atoms_added_at_the_interface": 0, "wires_outer_layers": [{"atoms": 25, "spacing_from_the_partners_first_layer_A": 2.01}], "pairs_across_the_interface": {"Ru-N": {"shortest_A": 2.09, "within_2.6_A": {"pairs_per_nm2": 11.4, "mean_A": 2.26}}, "Ru-Si": {"shortest_A": 2.3, "within_3.08_A": {"pairs_per_nm2": 17.1, "mean_A": 2.69}}}, "work_of_separation_J_m2": 2.63, "work_of_parting_one_layer_within_the_wire_J_m2": 5.14, "found_by": "learned potentials' searches over translations and the number of the wire's atoms, with the lowest forms relaxed in r²SCAN. The orientation and termination were chosen, and the interface was kept sharp."}, "in_the_perfect_crystal": [{"defect": "W on a site", "searched": {"PET-MAD": {"starts": 5, "forms": 1}, "r²SCAN": {"forms": 1}}, "forms": [{"form": "A", "W": {"neighbours_A": {"Ru": [2.65, 2.65, 2.65, 2.65, 2.65, 2.65, 2.72, 2.72, 2.72, 2.72, 2.72, 2.72]}, "next_atom_beyond_those_A": 3.78, "Voronoi_volume_A3": 13.7, "from_the_nearest_Ru_site_A": 0.0, "Bader_charge_e": 0.91}, "over_the_lowest_form_eV": {"r²SCAN": 0.0}}], "lowest_form_over_the_lowest_state_of_W_here_eV": {"r²SCAN": 0.0, "PBEsol": 0.0, "RPBE": 0.0}}, {"defect": "W in place of Ru, with one Ru vacancy", "searched": {"PET-MAD": {"starts": 40, "forms": 15, "paths": 51}, "r²SCAN": {"forms": 11, "paths": 4, "further_tops_looked_at": 9}}, "forms": [{"form": "A", "W": {"neighbours_A": {"Ru": [2.65, 2.65, 2.65, 2.65, 2.65, 2.65, 2.72, 2.72, 2.72, 2.72, 2.73, 2.74]}, "next_atom_beyond_those_A": 3.77, "Voronoi_volume_A3": 13.7, "from_the_nearest_Ru_site_A": 0.0, "Bader_charge_e": 0.93}, "emptiest_Ru_site_before_it_was_emptied": {"neighbours_A": {"Ru": [2.64, 2.64, 2.64, 2.64, 2.64, 2.64, 2.7, 2.7, 2.7, 2.7, 2.7, 2.7]}, "next_atom_beyond_those_A": 3.78, "Voronoi_volume_A3": 13.5}, "nearest_atom_to_that_site_now_A": 2.61, "W_to_that_A": 5.41, "over_the_lowest_form_eV": {"r²SCAN": 0.0}}, {"form": "B", "W": {"neighbours_A": {"Ru": [2.63, 2.63, 2.64, 2.64, 2.68, 2.68, 2.68, 2.72, 2.72, 2.77, 2.77]}, "next_atom_beyond_those_A": 3.72, "Voronoi_volume_A3": 14.9, "from_the_nearest_Ru_site_A": 0.08, "Bader_charge_e": 0.89}, "emptiest_Ru_site_before_it_was_emptied": {"neighbours_A": {"Ru": [2.64, 2.64, 2.64, 2.64, 2.64, 2.64, 2.7, 2.7, 2.7, 2.7, 2.7, 2.7]}, "next_atom_beyond_those_A": 3.78, "Voronoi_volume_A3": 13.5}, "nearest_atom_to_that_site_now_A": 2.57, "W_to_that_A": 2.57, "over_the_lowest_form_eV": {"r²SCAN": 0.04}}, {"form": "C", "W": {"neighbours_A": {"Ru": [2.65, 2.65, 2.65, 2.65, 2.65, 2.66, 2.71, 2.72, 2.72, 2.72, 2.72, 2.76]}, "next_atom_beyond_those_A": 3.77, "Voronoi_volume_A3": 13.7, "from_the_nearest_Ru_site_A": 0.0, "Bader_charge_e": 0.91}, "emptiest_Ru_site_before_it_was_emptied": {"neighbours_A": {"Ru": [2.64, 2.64, 2.64, 2.64, 2.64, 2.64, 2.7, 2.7, 2.7, 2.7, 2.7, 2.7]}, "next_atom_beyond_those_A": 3.78, "Voronoi_volume_A3": 13.5}, "nearest_atom_to_that_site_now_A": 2.6, "W_to_that_A": 4.65, "over_the_lowest_form_eV": {"r²SCAN": 0.07}}, {"form": "D", "W": {"neighbours_A": {"Ru": [2.65, 2.65, 2.65, 2.65, 2.66, 2.66, 2.72, 2.72, 2.72, 2.72, 2.73, 2.73]}, "next_atom_beyond_those_A": 3.78, "Voronoi_volume_A3": 13.7, "from_the_nearest_Ru_site_A": 0.0, "Bader_charge_e": 0.91}, "emptiest_Ru_site_before_it_was_emptied": {"neighbours_A": {"Ru": [2.64, 2.64, 2.64, 2.64, 2.64, 2.64, 2.7, 2.7, 2.7, 2.7, 2.7, 2.7]}, "next_atom_beyond_those_A": 3.78, "Voronoi_volume_A3": 13.5}, "nearest_atom_to_that_site_now_A": 2.61, "W_to_that_A": 6.02, "over_the_lowest_form_eV": {"r²SCAN": 0.08}}], "lowest_form_over_the_lowest_state_of_W_here_eV": {"r²SCAN": 2.81, "PBEsol": 3.04, "RPBE": 2.65}, "main_hops": [{"hop": 1, "between_forms": ["B", "B"], "atoms_that_move_A": [["W", 2.49]], "W_at_the_top": {"neighbours_A": {"Ru": [2.45, 2.45, 2.45, 2.46]}, "next_atom_beyond_those_A": 2.98, "Voronoi_volume_A3": 17.3, "Bader_charge_e": 0.87}, "top_over_its_two_ends_eV": {"r²SCAN": [1.81, 1.81]}, "top_over_the_lowest_form_eV": {"r²SCAN": 1.85}}, {"hop": 2, "between_forms": ["C", "B"], "atoms_that_move_A": [["Ru", 2.67]], "Ru_at_the_top": {"neighbours_A": {"Ru": [2.4, 2.44, 2.44, 2.54, 2.79, 2.8, 2.83, 2.84]}, "next_atom_beyond_those_A": 3.45, "Voronoi_volume_A3": 16.7, "Bader_charge_e": 0.08}, "top_over_its_two_ends_eV": {"r²SCAN": [2.29, 2.33]}, "top_over_the_lowest_form_eV": {"r²SCAN": 2.37}}, {"hop": 3, "between_forms": ["D", "A"], "atoms_that_move_A": [["Ru", 2.57]], "Ru_at_the_top": {"neighbours_A": {"Ru": [2.45, 2.45, 2.45, 2.45]}, "next_atom_beyond_those_A": 2.94, "Voronoi_volume_A3": 17.2, "Bader_charge_e": 0.08}, "top_over_its_two_ends_eV": {"r²SCAN": [2.3, 2.38]}, "top_over_the_lowest_form_eV": {"r²SCAN": 2.38}}, {"hop": 4, "between_forms": ["D", "C"], "atoms_that_move_A": [["Ru", 2.69]], "Ru_at_the_top": {"neighbours_A": {"Ru": [2.39, 2.44, 2.44, 2.55, 2.8, 2.81, 2.81, 2.82]}, "next_atom_beyond_those_A": 3.47, "Voronoi_volume_A3": 16.7, "Bader_charge_e": 0.09}, "top_over_its_two_ends_eV": {"r²SCAN": [2.38, 2.38]}, "top_over_the_lowest_form_eV": {"r²SCAN": 2.46}}], "lowest_route_in_any_direction": {"hops_in_a_repeat": 14, "repeat_A": 4.26, "highest_hop": 4, "migration_barrier_eV": {"r²SCAN": 2.46, "PBEsol": 2.52, "RPBE": 2.26}}}, {"defect": "W as an interstitial, or on a site beside an interstitial Ru atom", "not_calculated": "The learned potential put this defect's forms, and any routes that it found, over 1 eV above another's."}], "at_the_interface": [{"defect": "W on a site", "searched": {"PET-MAD": {"starts": 34, "forms": 18}, "r²SCAN": {"forms": 5}}, "forms": [{"form": "A", "W": {"height_A": -0.86, "neighbours_A": {"N": [2.06]}, "next_atom_beyond_those_A": 2.63, "Voronoi_volume_A3": 14.4, "from_the_nearest_Ru_site_A": 0.13, "Bader_charge_e": 1.12}, "over_the_lowest_form_eV": {"r²SCAN": 0.0}}, {"form": "B", "W": {"height_A": -0.88, "neighbours_A": {"N": [2.1]}, "next_atom_beyond_those_A": 2.64, "Voronoi_volume_A3": 14.0, "from_the_nearest_Ru_site_A": 0.06, "Bader_charge_e": 1.12}, "over_the_lowest_form_eV": {"r²SCAN": 0.09}}], "lowest_form_over_the_lowest_state_of_W_here_eV": {"r²SCAN": 0.0, "PBEsol": 0.0, "RPBE": 0.0}}, {"defect": "W in place of Ru, with one Ru vacancy", "searched": {"PET-MAD": {"starts": 292, "forms": 276, "paths": 336}, "r²SCAN": {"forms": 30, "paths": 16, "further_tops_looked_at": 9}}, "forms": [{"form": "A", "W": {"height_A": -0.89, "neighbours_A": {"N": [2.06]}, "next_atom_beyond_those_A": 2.6, "Voronoi_volume_A3": 15.0, "from_the_nearest_Ru_site_A": 0.13, "Bader_charge_e": 1.09}, "emptiest_Ru_site_before_it_was_emptied": {"height_A": -1.07, "neighbours_A": {"N": [2.23], "Si": [2.38], "Ru": [2.52, 2.59, 2.62, 2.65, 2.68, 2.7, 2.78, 2.82, 2.82]}, "next_atom_beyond_those_A": 3.02, "Voronoi_volume_A3": 13.0}, "nearest_atom_to_that_site_now_A": 2.14, "W_to_that_A": 2.78, "over_the_lowest_form_eV": {"r²SCAN": 0.0}}, {"form": "B", "W": {"height_A": -0.87, "neighbours_A": {"N": [2.07]}, "next_atom_beyond_those_A": 2.65, "Voronoi_volume_A3": 13.9, "from_the_nearest_Ru_site_A": 0.09, "Bader_charge_e": 1.14}, "emptiest_Ru_site_before_it_was_emptied": {"height_A": -1.07, "neighbours_A": {"N": [2.23], "Si": [2.38], "Ru": [2.52, 2.59, 2.62, 2.65, 2.68, 2.7, 2.78, 2.82, 2.82]}, "next_atom_beyond_those_A": 3.02, "Voronoi_volume_A3": 13.0}, "nearest_atom_to_that_site_now_A": 2.12, "W_to_that_A": 4.43, "over_the_lowest_form_eV": {"r²SCAN": 0.02}}, {"form": "C", "W": {"height_A": -0.89, "neighbours_A": {"N": [2.1]}, "next_atom_beyond_those_A": 2.63, "Voronoi_volume_A3": 14.9, "from_the_nearest_Ru_site_A": 0.05, "Bader_charge_e": 1.11}, "emptiest_Ru_site_before_it_was_emptied": {"height_A": -1.03, "neighbours_A": {"Ru": [2.54, 2.54, 2.54, 2.61, 2.61, 2.61, 2.72, 2.72, 2.72]}, "next_atom_beyond_those_A": 3.2, "Voronoi_volume_A3": 15.0}, "nearest_atom_to_that_site_now_A": 2.52, "W_to_that_A": 2.7, "over_the_lowest_form_eV": {"r²SCAN": 0.08}}, {"form": "D", "W": {"height_A": -0.87, "neighbours_A": {"N": [2.05]}, "next_atom_beyond_those_A": 2.62, "Voronoi_volume_A3": 15.6, "from_the_nearest_Ru_site_A": 0.13, "Bader_charge_e": 1.09}, "emptiest_Ru_site_before_it_was_emptied": {"height_A": -0.98, "neighbours_A": {"N": [2.15], "Ru": [2.56, 2.62, 2.62, 2.63, 2.64, 2.69, 2.7, 2.82, 2.82]}, "next_atom_beyond_those_A": 3.19, "Voronoi_volume_A3": 14.2}, "nearest_atom_to_that_site_now_A": 2.31, "W_to_that_A": 2.85, "over_the_lowest_form_eV": {"r²SCAN": 1.17}}, {"form": "E", "W": {"height_A": 0.09, "neighbours_A": {"N": [2.13, 2.22, 2.3], "Ru": [2.34, 2.47]}, "next_atom_beyond_those_A": 2.78, "Voronoi_volume_A3": 14.8, "from_the_nearest_Ru_site_A": 1.69, "Bader_charge_e": 1.48}, "emptiest_Ru_site_before_it_was_emptied": {"height_A": -0.98, "neighbours_A": {"N": [2.15], "Ru": [2.56, 2.62, 2.62, 2.63, 2.64, 2.69, 2.7, 2.82, 2.82]}, "next_atom_beyond_those_A": 3.19, "Voronoi_volume_A3": 14.2}, "nearest_atom_to_that_site_now_A": 1.86, "W_to_that_A": 1.86, "over_the_lowest_form_eV": {"r²SCAN": 2.74}}], "lowest_form_over_the_lowest_state_of_W_here_eV": {"r²SCAN": 1.12, "PBEsol": 1.19, "RPBE": 1.09}, "main_hops": [{"hop": 1, "between_forms": ["one that isn't listed", "one that isn't listed"], "atoms_that_move_A": [["Ru", 2.75]], "Ru_at_the_top": {"height_A": -1.09, "neighbours_A": {"N": [2.26], "Ru": [2.44, 2.59, 2.62, 2.78, 2.83], "Si": [2.46], "W": [2.51]}, "next_atom_beyond_those_A": 3.0, "Voronoi_volume_A3": 15.8, "Bader_charge_e": 0.02}, "top_over_the_lowest_form_eV": {"r²SCAN": 2.97}}, {"hop": 2, "between_forms": ["E", "D"], "atoms_that_move_A": [["W", 1.82]], "W_at_the_top": {"height_A": -0.13, "neighbours_A": {"N": [2.09, 2.4, 2.67], "Ru": [2.42, 2.54], "Si": [2.8]}, "next_atom_beyond_those_A": 2.98, "Voronoi_volume_A3": 16.1, "Bader_charge_e": 1.33}, "top_over_its_two_ends_eV": {"r²SCAN": [0.25, 1.82]}, "top_over_the_lowest_form_eV": {"r²SCAN": 2.99}}], "lowest_route_along_[2-1-10]": {"hops_in_a_repeat": 35, "repeat_A": {"[2-1-10]": 13.52, "[01-10]": 0.0}, "highest_hop": 2, "migration_barrier_eV": {"r²SCAN": 2.99, "PBEsol": 3.07, "RPBE": 2.85}}, "lowest_route_along_[01-10]": {"hops_in_a_repeat": 35, "repeat_A": {"[2-1-10]": 6.76, "[01-10]": 11.71}, "highest_hop": 2, "migration_barrier_eV": {"r²SCAN": 2.99, "PBEsol": 3.07, "RPBE": 2.85}}}, {"defect": "W as an interstitial, or on a site beside an interstitial Ru atom", "searched": {"PET-MAD": {"starts": 271, "forms": 100, "paths": 1174}, "r²SCAN": {"forms": 15, "paths": 11, "further_tops_looked_at": 3}}, "forms": [{"form": "A", "W": {"height_A": -0.86, "neighbours_A": {"N": [2.1]}, "next_atom_beyond_those_A": 2.62, "Voronoi_volume_A3": 14.6, "from_the_nearest_Ru_site_A": 0.13, "Bader_charge_e": 1.1}, "Ru_atom_farthest_off_a_site": {"height_A": 1.01, "neighbours_A": {"N": [2.03, 2.21, 2.24], "Si": [2.42], "Ru": [2.49, 2.57, 2.6]}, "next_atom_beyond_those_A": 2.83, "Voronoi_volume_A3": 14.1, "from_the_nearest_Ru_site_A": 2.47}, "W_to_that_A": 5.67, "host_atoms_well_off_their_sites": 2, "over_the_lowest_form_eV": {"r²SCAN": 0.0}}, {"form": "B", "W": {"height_A": -1.14, "neighbours_A": {"Ru": [2.27, 2.47, 2.53, 2.55, 2.59, 2.66, 2.7, 2.85, 2.9], "Si": [2.95]}, "next_atom_beyond_those_A": 3.09, "Voronoi_volume_A3": 13.7, "from_the_nearest_Ru_site_A": 0.35, "Bader_charge_e": 0.96}, "Ru_atom_farthest_off_a_site": {"height_A": 0.44, "neighbours_A": {"N": [2.0, 2.12], "Ru": [2.25], "W": [2.27], "Si": [2.42]}, "next_atom_beyond_those_A": 2.63, "Voronoi_volume_A3": 12.6, "from_the_nearest_Ru_site_A": 1.95}, "W_to_that_A": 2.27, "host_atoms_well_off_their_sites": 1, "over_the_lowest_form_eV": {"r²SCAN": 2.0}}, {"form": "C", "W": {"height_A": 0.35, "neighbours_A": {"N": [2.0, 2.13], "Ru": [2.21, 2.24]}, "next_atom_beyond_those_A": 2.56, "Voronoi_volume_A3": 12.4, "from_the_nearest_Ru_site_A": 1.85, "Bader_charge_e": 1.27}, "over_the_lowest_form_eV": {"r²SCAN": 2.14}}], "lowest_form_over_the_lowest_state_of_W_here_eV": {"r²SCAN": 1.01, "PBEsol": 1.0, "RPBE": 1.06}, "main_hops": [{"hop": 1, "between_forms": ["one that isn't listed", "one that isn't listed"], "atoms_that_move_A": [["Ru", 2.92]], "Ru_at_the_top": {"height_A": 0.47, "neighbours_A": {"N": [1.92, 2.36], "Si": [2.26, 2.42], "W": [2.34], "Ru": [2.35, 2.55]}, "next_atom_beyond_those_A": 2.89, "Voronoi_volume_A3": 13.1, "Bader_charge_e": -0.16}, "top_over_the_lowest_form_eV": {"r²SCAN": 4.08}}, {"hop": 2, "between_forms": ["C", "B"], "atoms_that_move_A": [["W", 2.14], ["Ru", 2.14]], "W_at_the_top": {"height_A": -0.28, "neighbours_A": {"N": [1.88], "Ru": [2.22, 2.28, 2.42]}, "next_atom_beyond_those_A": 2.74, "Voronoi_volume_A3": 13.2, "Bader_charge_e": 1.11}, "top_over_its_two_ends_eV": {"r²SCAN": [1.99, 2.13]}, "top_over_the_lowest_form_eV": {"r²SCAN": 4.13}}], "lowest_route_along_[2-1-10]": {"hops_in_a_repeat": 19, "repeat_A": {"[2-1-10]": 6.76, "[01-10]": 11.71}, "highest_hop": 2, "migration_barrier_eV": {"r²SCAN": 4.13, "PBEsol": 4.58, "RPBE": 3.82}}, "lowest_route_along_[01-10]": {"hops_in_a_repeat": 19, "repeat_A": {"[2-1-10]": 6.76, "[01-10]": 11.71}, "highest_hop": 2, "migration_barrier_eV": {"r²SCAN": 4.13, "PBEsol": 4.58, "RPBE": 3.82}}}], "result": {"in the perfect crystal": {"carried_in_r²SCAN_by": "W in place of Ru, with one Ru vacancy", "activation_energy_eV": {"r²SCAN": 5.27, "PBEsol": 5.56, "RPBE": 4.9}}, "along [2-1-10]": {"carried_in_r²SCAN_by": "W in place of Ru, with one Ru vacancy", "activation_energy_eV": {"r²SCAN": 4.11, "PBEsol": 4.26, "RPBE": 3.94}}, "along [01-10]": {"carried_in_r²SCAN_by": "W in place of Ru, with one Ru vacancy", "activation_energy_eV": {"r²SCAN": 4.11, "PBEsol": 4.26, "RPBE": 3.94}}, "segregation_energy_eV_negative_if_bound": {"r²SCAN": -0.54, "PBEsol": -0.51, "RPBE": -0.48}, "easiest_top_over_the_lowest_state_in_the_perfect_crystal_eV": {"r²SCAN": 3.57, "PBEsol": 3.74, "RPBE": 3.46}, "easiest_direction_less_the_perfect_crystal_eV": {"r²SCAN": -1.16, "PBEsol": -1.3, "RPBE": -0.96}, "agreement": "The methods agree on the sign. In r²SCAN, PBEsol and RPBE the activation energy is lower along the interface. They span 0.34 eV, or 26% of the largest.", "with_the_segregation_energy_counted": {"about": "That difference plus the segregation energy is the change in the activation energy of the flux of W, while it's dilute and in equilibrium with the perfect crystal. A strongly bound one soon fills its sites, and then gains less.", "easiest_direction_less_the_perfect_crystal_eV": {"r²SCAN": -1.7, "PBEsol": -1.82, "RPBE": -1.44}, "agreement": "The methods agree on the sign. In r²SCAN, PBEsol and RPBE that flux has a lower activation energy along the interface. They span 0.38 eV, or 21% of the largest."}, "log10_rates": {"about": "The common logarithm of (kT/h) exp(−E/kT), per second, with that activation energy as E. The prefactor is assumed, and entropies and correlation are left out, so it may be off by a few powers of ten.", "at_100_C": {"easiest direction": {"r²SCAN": -42.6, "PBEsol": -44.6, "RPBE": -40.3, "spread": 4.3}, "perfect crystal": {"r²SCAN": -58.3, "PBEsol": -62.2, "RPBE": -53.3, "spread": 8.9}}, "at_400_C": {"easiest direction": {"r²SCAN": -17.6, "PBEsol": -18.7, "RPBE": -16.4, "spread": 2.3}, "perfect crystal": {"r²SCAN": -26.3, "PBEsol": -28.5, "RPBE": -23.5, "spread": 5.0}}}}, "structures": {"of": "W in place of Ru, with one Ru vacancy, at the interface, relaxed in r²SCAN", "cell_A": [[13.5215, 0.0, 0.0], [-6.7608, 11.71, 0.0], [0.0, 0.0, 24.551]], "interface_at_z_A": 12.28, "symbols": "Si Si Si N N N N Si Si Si N N N N Si Si Si N N N N Si Si Si N N N N Si Si Si N N N N Si Si Si N N N N Ru Ru Ru Ru Ru Ru Ru Ru Ru Ru Ru Ru Ru Ru Ru Ru Ru Ru Ru Ru Ru Ru Ru Ru Ru Si Si Si N N N N Si Si Si N N N N Si Si Si N N N N Si Si Si N N N N Si Si Si N N N N Si Si Si N N N N Si Si Si N N N N Si Si Si N N N N Si Si Si N N N N Si Si Si N N N N Si Si Si N N N N Si Si Si N N N N Si Si Si N N N N Si Si Si N N N N Si Si Si N N N N Si Si Si N N N N Si Si Si N N N N Si Si Si N N N N Ru Ru Ru Ru Ru Ru Ru Ru Ru Ru Ru Ru Ru Ru Ru Ru Ru Ru Ru Ru Ru Ru Ru Ru Ru Ru Ru Ru Ru Ru Ru Ru Ru Ru Ru Ru Ru Ru Ru Ru Ru Ru Ru Ru Ru Ru Ru Ru Ru Ru Ru Ru Ru Ru Ru Ru Ru Ru Ru Ru Ru Ru Ru Ru Ru Ru Ru Ru Ru Ru Ru Ru Ru Ru Ru Ru Ru Ru Ru Ru Ru Ru Ru Ru Ru Ru Ru Ru Ru Ru Ru Ru Ru Ru Ru Ru Ru Ru Ru Ru Ru Ru Ru Ru Ru Ru Ru Ru Ru Ru Ru Ru Ru Ru Ru Ru Ru Ru Ru Ru Ru Ru Ru W", "lowest_form_A": [[5.56, 6.4, 21.94], [5.19, 9.4, 21.88], [2.72, 7.6, 21.95], [4.49, 7.79, 22.01], [11.28, 1.07, 21.82], [6.95, 1.43, 21.82], [2.04, 9.21, 21.82], [-1.22, 10.32, 21.88], [5.22, 1.65, 21.95], [-4.0, 11.5, 21.94], [4.5, 0.03, 22.01], [4.53, 5.0, 21.82], [0.17, 5.33, 21.82], [2.06, 1.39, 21.82], [-1.19, 2.46, 21.95], [-1.56, 5.52, 21.94], [9.54, 3.7, 21.88], [-2.23, 3.9, 22.01], [-2.26, 8.89, 21.8], [6.95, 9.22, 21.8], [8.83, 5.32, 21.8], [7.97, 1.47, 23.22], [1.5, 10.07, 23.22], [10.8, 0.17, 23.22], [9.01, 0.0, 23.22], [2.04, 6.82, 23.37], [6.61, 6.43, 23.38], [4.72, 10.33, 23.2], [1.08, 5.34, 23.28], [1.6, 2.17, 23.28], [4.08, 4.2, 23.28], [2.25, 3.9, 23.21], [-4.5, 10.58, 23.38], [-0.18, 10.26, 23.2], [4.88, 2.63, 23.37], [7.9, 9.18, 23.23], [8.38, 6.16, 23.23], [-2.76, 8.08, 23.23], [-4.51, 7.81, 23.18], [8.97, 2.83, 23.2], [-0.17, 2.26, 23.37], [-2.11, 6.41, 23.38], [4.95, 10.17, 0.68], [10.39, 0.82, 0.84], [9.0, 3.11, 0.68], [7.59, 5.4, 0.71], [6.31, 7.77, 0.62], [-5.88, 10.24, 0.71], [-0.46, 0.89, 0.66], [-1.81, 3.14, 0.74], [-3.13, 5.49, 0.62], [-4.51, 7.81, 0.79], [-3.19, 10.16, 0.62], [2.24, 0.79, 0.64], [0.85, 3.18, 0.82], [-0.44, 5.47, 0.64], [-1.72, 7.78, 0.71], [-0.43, 10.15, 0.68], [4.94, 0.76, 0.74], [3.58, 3.05, 0.82], [2.33, 5.48, 0.82], [1.0, 7.76, 0.66], [2.27, 10.11, 0.84], [7.61, 0.78, 0.84], [6.22, 3.07, 0.66], [4.96, 5.45, 0.64], [3.63, 7.81, 0.74], [5.66, 6.37, 13.27], [5.34, 9.52, 13.32], [2.9, 7.55, 13.33], [4.67, 7.87, 13.36], [11.38, 1.17, 13.33], [6.85, 1.35, 13.3], [2.19, 9.11, 13.32], [-1.11, 10.16, 13.29], [5.13, 1.53, 13.32], [-4.02, 11.43, 13.28], [-2.22, 11.55, 13.36], [4.53, 5.03, 13.22], [0.2, 5.34, 13.23], [2.14, 1.37, 13.23], [-1.1, 2.53, 13.34], [-1.55, 5.58, 13.27], [9.54, 3.58, 13.1], [11.33, 3.92, 13.2], [-2.11, 8.76, 13.21], [7.04, 9.33, 13.24], [8.85, 5.24, 13.16], [7.98, 1.4, 14.59], [1.64, 10.06, 14.63], [10.8, 0.23, 14.64], [9.06, -0.01, 14.54], [2.31, 6.7, 14.73], [6.62, 6.32, 14.71], [4.78, 10.34, 14.71], [1.24, 5.3, 14.62], [1.63, 2.28, 14.64], [4.02, 4.1, 14.61], [2.29, 3.9, 14.52], [-4.47, 10.62, 14.75], [-0.12, 10.21, 14.7], [4.7, 2.48, 14.71], [8.04, 9.21, 14.64], [8.35, 6.15, 14.61], [-2.71, 7.95, 14.63], [-4.46, 7.77, 14.55], [9.04, 2.83, 14.62], [-0.11, 2.48, 14.75], [-2.02, 6.36, 14.74], [5.59, 6.35, 16.12], [5.26, 9.42, 16.12], [2.79, 7.6, 16.14], [4.55, 7.79, 16.1], [11.31, 1.04, 16.12], [7.02, 1.44, 16.08], [2.08, 9.22, 16.12], [-1.17, 10.26, 16.11], [5.26, 1.62, 16.13], [-3.96, 11.51, 16.15], [4.56, -0.01, 16.11], [4.55, 4.92, 16.09], [0.26, 5.33, 16.1], [2.08, 1.42, 16.11], [-1.17, 2.46, 16.15], [-1.5, 5.49, 16.14], [9.55, 3.68, 16.06], [11.31, 3.88, 16.08], [-2.21, 8.83, 16.08], [7.02, 9.22, 16.09], [8.83, 5.3, 16.07], [8.0, 1.42, 17.52], [1.57, 10.08, 17.54], [10.8, 0.18, 17.54], [9.04, -0.01, 17.52], [2.27, 6.76, 17.58], [6.57, 6.34, 17.57], [4.77, 10.28, 17.55], [1.24, 5.32, 17.54], [1.57, 2.28, 17.54], [4.04, 4.08, 17.53], [2.28, 3.89, 17.52], [-4.49, 10.66, 17.58], [-0.19, 10.25, 17.55], [4.77, 2.47, 17.57], [8.01, 9.22, 17.53], [8.33, 6.17, 17.51], [-2.72, 7.98, 17.52], [-4.48, 7.79, 17.5], [9.04, 2.86, 17.52], [-0.19, 2.45, 17.59], [-1.99, 6.36, 17.57], [5.57, 6.37, 19.01], [5.24, 9.41, 18.99], [2.77, 7.61, 19.03], [4.53, 7.8, 19.02], [11.3, 1.03, 18.98], [7.0, 1.45, 18.96], [2.03, 9.22, 18.98], [-1.2, 10.28, 18.98], [5.24, 1.62, 19.02], [-3.99, 11.52, 19.03], [4.52, -0.0, 19.03], [4.54, 4.93, 18.98], [0.24, 5.34, 18.98], [2.04, 1.42, 18.99], [-1.19, 2.47, 19.03], [-1.52, 5.51, 19.02], [9.53, 3.7, 18.97], [-2.23, 3.9, 19.02], [-2.22, 8.83, 18.96], [7.0, 9.24, 18.96], [8.8, 5.32, 18.96], [7.98, 1.44, 20.4], [1.54, 10.09, 20.41], [10.78, 0.18, 20.41], [9.02, -0.0, 20.44], [2.25, 6.76, 20.47], [6.55, 6.37, 20.46], [4.74, 10.27, 20.42], [1.22, 5.33, 20.42], [1.55, 2.28, 20.42], [4.02, 4.09, 20.41], [2.26, 3.9, 20.44], [-4.5, 10.66, 20.47], [-0.22, 10.28, 20.42], [4.75, 2.48, 20.46], [7.98, 9.23, 20.4], [8.31, 6.19, 20.39], [-2.74, 7.99, 20.39], [-4.5, 7.8, 20.41], [9.03, 2.87, 20.41], [-0.21, 2.46, 20.47], [-2.02, 6.38, 20.46], [3.62, 10.95, 2.87], [8.99, 1.58, 2.87], [7.64, 3.89, 2.76], [6.3, 6.27, 2.84], [4.98, 8.61, 2.74], [6.29, 10.95, 2.76], [11.73, 1.58, 2.79], [10.33, 3.92, 2.75], [9.0, 6.21, 2.77], [7.62, 8.62, 2.76], [-4.5, 10.92, 2.84], [0.91, 1.55, 2.78], [-0.5, 3.95, 2.81], [-1.84, 6.24, 2.85], [-3.12, 8.61, 2.76], [-1.81, 10.9, 2.74], [3.59, 1.51, 2.81], [2.25, 3.91, 2.82], [0.87, 6.25, 2.78], [-0.44, 8.59, 2.77], [0.89, 10.91, 2.87], [6.28, 1.57, 2.79], [4.96, 3.93, 2.78], [3.65, 6.27, 2.81], [2.25, 8.57, 2.79], [4.96, 10.14, 4.93], [10.36, 0.8, 4.96], [9.0, 3.15, 4.93], [7.65, 5.46, 4.92], [6.29, 7.83, 4.93], [7.63, 10.16, 4.9], [-0.47, 0.79, 4.93], [11.69, 3.13, 4.94], [10.34, 5.46, 4.93], [-4.53, 7.82, 4.91], [-3.16, 10.16, 4.92], [2.23, 0.79, 4.91], [0.87, 3.13, 4.93], [-0.47, 5.47, 4.93], [-1.82, 7.82, 4.91], [-0.49, 10.15, 4.93], [4.94, 0.78, 4.94], [3.6, 3.12, 4.93], [2.23, 5.48, 4.93], [0.88, 7.81, 4.93], [2.24, 10.15, 4.94], [7.63, 0.79, 4.94], [6.29, 3.13, 4.93], [4.94, 5.47, 4.91], [3.59, 7.82, 4.94], [3.57, 10.94, 7.1], [8.99, 1.58, 7.11], [7.65, 3.91, 7.06], [6.28, 6.26, 7.07], [4.91, 8.6, 7.08], [6.27, 10.94, 7.07], [11.71, 1.58, 7.12], [10.34, 3.9, 7.08], [9.0, 6.27, 7.06], [7.64, 8.59, 7.04], [-4.54, 10.95, 7.08], [0.87, 1.58, 7.1], [-0.48, 3.89, 7.12], [-1.83, 6.27, 7.09], [-3.18, 8.61, 7.04], [-1.82, 10.96, 7.07], [3.58, 1.6, 7.1], [2.22, 3.92, 7.05], [0.88, 6.25, 7.1], [-0.48, 8.61, 7.08], [0.87, 10.95, 7.1], [6.28, 1.6, 7.1], [4.92, 3.91, 7.09], [3.55, 6.26, 7.1], [2.21, 8.59, 7.1], [4.91, 10.16, 9.22], [10.34, 0.79, 9.24], [9.02, 3.16, 9.23], [7.7, 5.46, 9.15], [6.29, 7.84, 9.15], [7.58, 10.12, 9.15], [-0.46, 0.77, 9.25], [-1.86, 3.13, 9.28], [10.3, 5.45, 9.17], [-4.54, 7.84, 9.19], [-3.18, 10.16, 9.15], [2.21, 0.82, 9.17], [0.84, 3.12, 9.3], [-0.48, 5.46, 9.18], [-1.87, 7.9, 9.16], [-0.47, 10.17, 9.22], [4.92, 0.88, 9.21], [3.58, 3.16, 9.28], [2.18, 5.5, 9.28], [0.82, 7.82, 9.25], [2.2, 10.15, 9.23], [7.63, 0.81, 9.21], [6.3, 3.18, 9.25], [4.89, 5.46, 9.14], [3.5, 7.79, 9.22], [3.5, 10.93, 11.27], [9.02, 1.57, 11.29], [7.7, 4.02, 11.34], [6.31, 6.28, 11.08], [4.87, 8.48, 11.23], [6.32, 10.88, 11.32], [11.7, 1.38, 11.3], [7.58, 8.57, 11.33], [-4.56, 10.89, 11.12], [0.93, 1.51, 11.39], [-0.5, 3.89, 11.44], [-1.9, 6.3, 11.12], [-3.16, 8.67, 11.32], [-1.9, 11.08, 11.22], [3.52, 1.68, 11.4], [2.16, 3.92, 11.28], [0.78, 6.23, 11.37], [-0.6, 8.55, 11.36], [0.92, 11.03, 11.28], [6.4, 1.66, 11.28], [4.95, 4.0, 11.35], [3.52, 6.16, 11.39], [2.09, 8.66, 11.29], [9.02, 6.26, 11.39]], "top_of_the_easiest_route_A": [[5.56, 6.4, 21.94], [5.19, 9.4, 21.88], [2.72, 7.6, 21.95], [4.49, 7.79, 22.01], [11.28, 1.07, 21.82], [6.95, 1.43, 21.82], [2.04, 9.21, 21.82], [-1.22, 10.32, 21.88], [5.22, 1.65, 21.95], [-4.0, 11.5, 21.94], [4.5, 0.03, 22.01], [4.53, 5.0, 21.82], [0.17, 5.33, 21.82], [2.06, 1.39, 21.82], [-1.19, 2.46, 21.95], [-1.56, 5.52, 21.94], [9.54, 3.7, 21.88], [-2.23, 3.9, 22.01], [-2.26, 8.89, 21.8], [6.95, 9.22, 21.8], [8.83, 5.32, 21.8], [7.97, 1.47, 23.22], [1.5, 10.07, 23.22], [10.8, 0.17, 23.22], [9.01, 0.0, 23.22], [2.04, 6.82, 23.37], [6.61, 6.43, 23.38], [4.72, 10.33, 23.2], [1.08, 5.34, 23.28], [1.6, 2.17, 23.28], [4.08, 4.2, 23.28], [2.25, 3.9, 23.21], [-4.5, 10.58, 23.38], [-0.18, 10.26, 23.2], [4.88, 2.63, 23.37], [7.9, 9.18, 23.23], [8.38, 6.16, 23.23], [-2.76, 8.08, 23.23], [-4.51, 7.81, 23.18], [8.97, 2.83, 23.2], [-0.17, 2.26, 23.37], [-2.11, 6.41, 23.38], [4.95, 10.17, 0.68], [10.39, 0.82, 0.84], [9.0, 3.11, 0.68], [7.59, 5.4, 0.71], [6.31, 7.77, 0.62], [-5.88, 10.24, 0.71], [-0.46, 0.89, 0.66], [-1.81, 3.14, 0.74], [-3.13, 5.49, 0.62], [-4.51, 7.81, 0.79], [-3.19, 10.16, 0.62], [2.24, 0.79, 0.64], [0.85, 3.18, 0.82], [-0.44, 5.47, 0.64], [-1.72, 7.78, 0.71], [-0.43, 10.15, 0.68], [4.94, 0.76, 0.74], [3.58, 3.05, 0.82], [2.33, 5.48, 0.82], [1.0, 7.76, 0.66], [2.27, 10.11, 0.84], [7.61, 0.78, 0.84], [6.22, 3.07, 0.66], [4.96, 5.45, 0.64], [3.63, 7.81, 0.74], [5.63, 6.39, 13.26], [5.26, 9.55, 13.3], [2.86, 7.56, 13.32], [4.63, 7.89, 13.35], [11.28, 1.24, 13.32], [6.82, 1.39, 13.31], [2.15, 9.13, 13.32], [-1.18, 10.12, 13.28], [5.11, 1.54, 13.32], [-4.04, 11.46, 13.27], [-2.24, 11.55, 13.35], [4.5, 5.03, 13.22], [0.14, 5.3, 13.22], [2.11, 1.39, 13.22], [-1.23, 2.62, 13.33], [-1.59, 5.61, 13.28], [9.36, 3.82, 13.29], [11.14, 4.0, 13.34], [-2.28, 8.74, 13.25], [6.98, 9.4, 13.22], [8.75, 5.44, 13.15], [7.92, 1.43, 14.61], [1.58, 10.07, 14.62], [10.75, 0.27, 14.62], [9.0, 0.02, 14.55], [2.26, 6.71, 14.72], [6.55, 6.39, 14.73], [4.73, 10.38, 14.71], [1.2, 5.31, 14.61], [1.56, 2.3, 14.61], [3.99, 4.12, 14.61], [2.25, 3.91, 14.51], [-4.51, 10.66, 14.74], [-0.19, 10.18, 14.69], [4.67, 2.49, 14.71], [7.97, 9.3, 14.62], [8.26, 6.19, 14.61], [-2.7, 7.97, 14.75], [-4.47, 7.82, 14.42], [8.91, 2.9, 14.68], [-0.18, 2.52, 14.72], [-2.01, 6.4, 14.78], [5.53, 6.38, 16.14], [5.22, 9.44, 16.11], [2.74, 7.62, 16.14], [4.5, 7.82, 16.1], [11.26, 1.07, 16.11], [6.98, 1.44, 16.1], [2.03, 9.24, 16.11], [-1.2, 10.3, 16.12], [5.22, 1.64, 16.13], [-4.0, 11.55, 16.14], [4.52, 0.02, 16.11], [4.51, 4.94, 16.09], [0.24, 5.34, 16.1], [2.02, 1.44, 16.09], [-1.21, 2.47, 16.14], [-1.52, 5.5, 16.17], [9.5, 3.73, 16.1], [11.26, 3.9, 16.11], [-2.24, 8.86, 16.14], [6.99, 9.24, 16.08], [8.79, 5.36, 16.08], [7.97, 1.43, 17.53], [1.55, 10.1, 17.54], [10.77, 0.2, 17.54], [9.02, 0.01, 17.53], [2.24, 6.78, 17.58], [6.53, 6.37, 17.57], [4.75, 10.3, 17.55], [1.22, 5.33, 17.54], [1.54, 2.29, 17.54], [4.01, 4.1, 17.54], [2.26, 3.91, 17.52], [-4.52, 10.69, 17.57], [-0.22, 10.28, 17.56], [4.74, 2.49, 17.58], [7.98, 9.25, 17.52], [8.29, 6.2, 17.52], [-2.74, 7.99, 17.57], [-4.5, 7.81, 17.48], [8.99, 2.88, 17.54], [-0.22, 2.46, 17.58], [-2.01, 6.38, 17.59], [5.55, 6.38, 19.02], [5.22, 9.43, 18.98], [2.75, 7.62, 19.02], [4.51, 7.81, 19.02], [11.29, 1.04, 18.98], [6.98, 1.46, 18.98], [2.02, 9.23, 18.98], [-1.21, 10.3, 18.99], [5.22, 1.63, 19.02], [-4.01, 11.53, 19.02], [4.5, 0.01, 19.03], [4.52, 4.94, 18.98], [0.23, 5.35, 18.98], [2.02, 1.43, 18.98], [-1.21, 2.48, 19.03], [-1.53, 5.52, 19.03], [9.51, 3.72, 18.98], [-2.25, 3.91, 19.03], [-2.24, 8.85, 18.98], [6.99, 9.26, 18.96], [8.78, 5.33, 18.96], [7.98, 1.44, 20.41], [1.53, 10.1, 20.41], [10.78, 0.18, 20.41], [9.01, 0.0, 20.44], [2.24, 6.77, 20.47], [6.54, 6.38, 20.46], [4.74, 10.28, 20.42], [1.21, 5.33, 20.42], [1.54, 2.29, 20.42], [4.01, 4.1, 20.42], [2.26, 3.91, 20.44], [-4.51, 10.67, 20.46], [-0.23, 10.28, 20.42], [4.74, 2.49, 20.47], [7.98, 9.24, 20.4], [8.3, 6.2, 20.4], [-2.75, 7.99, 20.41], [-4.51, 7.81, 20.4], [9.02, 2.87, 20.41], [-0.22, 2.46, 20.47], [-2.03, 6.38, 20.47], [3.63, 10.94, 2.86], [8.99, 1.58, 2.87], [7.65, 3.89, 2.76], [6.31, 6.27, 2.84], [4.99, 8.6, 2.74], [6.3, 10.94, 2.77], [11.74, 1.58, 2.79], [10.34, 3.92, 2.74], [9.01, 6.2, 2.77], [7.62, 8.61, 2.76], [-4.49, 10.91, 2.84], [0.92, 1.54, 2.78], [-0.49, 3.94, 2.81], [-1.83, 6.24, 2.84], [-3.12, 8.61, 2.77], [-1.8, 10.9, 2.74], [3.6, 1.51, 2.81], [2.25, 3.9, 2.82], [0.88, 6.24, 2.78], [-0.43, 8.59, 2.76], [0.89, 10.9, 2.86], [6.29, 1.57, 2.79], [4.97, 3.93, 2.78], [3.66, 6.27, 2.81], [2.26, 8.57, 2.79], [4.97, 10.13, 4.93], [10.37, 0.79, 4.93], [9.01, 3.14, 4.93], [7.66, 5.45, 4.9], [6.3, 7.82, 4.93], [7.65, 10.14, 4.92], [-0.45, 0.78, 4.93], [11.71, 3.12, 4.94], [10.35, 5.45, 4.93], [-4.51, 7.81, 4.91], [-3.14, 10.14, 4.92], [2.25, 0.78, 4.91], [0.89, 3.11, 4.92], [-0.45, 5.47, 4.91], [-1.8, 7.81, 4.92], [-0.47, 10.14, 4.94], [4.96, 0.77, 4.94], [3.62, 3.12, 4.93], [2.25, 5.48, 4.93], [0.9, 7.8, 4.93], [2.26, 10.13, 4.94], [7.64, 0.78, 4.94], [6.31, 3.12, 4.92], [4.96, 5.46, 4.91], [3.61, 7.82, 4.94], [3.6, 10.92, 7.09], [9.02, 1.56, 7.09], [7.67, 3.91, 7.06], [6.31, 6.25, 7.07], [4.94, 8.59, 7.08], [6.31, 10.92, 7.08], [11.74, 1.54, 7.09], [10.38, 3.87, 7.06], [9.02, 6.26, 7.05], [7.67, 8.58, 7.05], [-4.51, 10.92, 7.09], [0.9, 1.56, 7.09], [-0.44, 3.88, 7.1], [-1.8, 6.24, 7.07], [-3.18, 8.58, 7.05], [-1.79, 10.95, 7.06], [3.61, 1.58, 7.1], [2.25, 3.9, 7.05], [0.9, 6.24, 7.09], [-0.46, 8.59, 7.06], [0.89, 10.93, 7.1], [6.32, 1.59, 7.09], [4.96, 3.9, 7.09], [3.58, 6.24, 7.09], [2.22, 8.58, 7.09], [4.94, 10.15, 9.22], [10.38, 0.76, 9.21], [9.02, 3.12, 9.22], [7.74, 5.46, 9.12], [6.32, 7.81, 9.15], [7.64, 10.09, 9.17], [-0.42, 0.73, 9.25], [-1.72, 3.07, 9.21], [10.32, 5.45, 9.11], [-4.45, 7.76, 9.26], [-3.12, 10.11, 9.14], [2.26, 0.79, 9.17], [0.91, 3.08, 9.26], [-0.43, 5.44, 9.15], [-1.85, 7.86, 9.12], [-0.46, 10.15, 9.22], [4.97, 0.88, 9.21], [3.63, 3.15, 9.26], [2.21, 5.49, 9.27], [0.82, 7.8, 9.26], [2.23, 10.14, 9.22], [7.67, 0.8, 9.21], [6.34, 3.18, 9.25], [4.93, 5.45, 9.16], [3.52, 7.78, 9.22], [3.54, 10.92, 11.28], [9.05, 1.5, 11.26], [7.79, 4.08, 11.36], [6.38, 6.24, 11.09], [4.88, 8.47, 11.22], [6.4, 10.85, 11.34], [11.72, 1.43, 11.28], [10.51, 3.88, 11.19], [7.59, 8.58, 11.33], [-4.46, 10.82, 11.11], [0.99, 1.47, 11.34], [-0.34, 3.86, 11.38], [-2.0, 6.3, 11.12], [-1.86, 11.09, 11.21], [3.56, 1.67, 11.38], [2.25, 3.91, 11.26], [0.77, 6.21, 11.35], [-0.64, 8.62, 11.35], [0.91, 10.98, 11.26], [6.45, 1.69, 11.28], [4.96, 4.0, 11.36], [3.54, 6.17, 11.37], [2.06, 8.66, 11.29], [9.81, 7.68, 12.15]]}, "run_times": ["search for forms and paths on the learned potential PET-MAD, 34 runs (95 to 319 atoms): 2 to 12,239 s each on 8 vCPUs (AMD EPYC, AMD EPYC 9755, Intel Xeon).", "search for forms and paths on the learned potential PET-MAD, 3 runs (317 to 319 atoms): 118 to 19,609 s each on 16 vCPUs (AMD EPYC, AMD EPYC 9755, Intel Xeon).", "r²SCAN relaxations of forms, paths and saddles in the DFT code, 70 runs (317 to 319 atoms): 207 to 7,541 s each on 16 vCPUs (AMD EPYC, AMD EPYC 9755, Intel Xeon, Intel Xeon 6975P-C, Intel Xeon Platinum 8488C).", "r²SCAN single point, with a search for lower electronic states, in the DFT code, 14 runs (317 to 319 atoms): 101 to 130 s each on one H100.", "PBEsol stresses of the perfect crystal, for its lattice, in the DFT code (2 atoms): 13 s on 16 vCPUs (AMD EPYC).", "PBEsol single point, with a search for lower electronic states, in the DFT code, 8 runs (317 to 319 atoms): 53 to 58 s each on one H100.", "RPBE stresses of the perfect crystal, for its lattice, in the DFT code (2 atoms): 13 s on 16 vCPUs (AMD EPYC).", "RPBE single point, with a search for lower electronic states, in the DFT code, 8 runs (317 to 319 atoms): 57 to 69 s each on one H100.", "r²SCAN relaxations of forms, paths and saddles in the DFT code, 19 runs (317 atoms): 14 to 92 s each on one H100.", "force constants on the learned potential PET-MAD, from which DFT's optimiser starts, 17 runs (317 atoms): 113 to 236 s each on 8 vCPUs (AMD EPYC 9755).", "r²SCAN single point, with a search for lower electronic states, in the DFT code (318 atoms): 100 s on one H200.", "PBEsol single point, with a search for lower electronic states, in the DFT code (318 atoms): 60 s on one H200.", "RPBE single point, with a search for lower electronic states, in the DFT code (318 atoms): 60 s on one H200.", "r²SCAN relaxations of forms, paths and saddles in the DFT code, 19 runs (95 to 96 atoms): 252 to 1,654 s each on 8 vCPUs (AMD EPYC, Intel Xeon).", "r²SCAN single point, with a search for lower electronic states, in the DFT code, 10 runs (95 to 96 atoms): 584 to 4,119 s each on 8 vCPUs (AMD EPYC, Intel Xeon).", "PBEsol single point, with a search for lower electronic states, in the DFT code, 5 runs (95 to 96 atoms): 355 to 1,427 s each on 8 vCPUs (AMD EPYC, Intel Xeon).", "RPBE single point, with a search for lower electronic states, in the DFT code, 5 runs (95 to 96 atoms): 338 to 463 s each on 8 vCPUs (AMD EPYC)."]}